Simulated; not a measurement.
{"material": "amorphous Ge₁₉Sn₅Se₇₆", "nominal_atomic_percent": {"Ge": 19.0, "Se": 76.0, "Sn": 5.0}, "how_its_cells_were_made": "A learned potential (a NEP) cooled 6 melts of about 100 atoms (starting temperature 1200 K) at 0.7 K/ps, under 0.3 GPa, and another, PET-MAD, annealed them. VASP, in r²SCAN+rVV10 without spin, then relaxed each glass's atoms and volume at 0 K. The melts were cooled under a load, which was chosen to bring six trial glasses near their measured densities. So fast a quench leaves more disorder than a real glass has, and the composition may really crystallise or unmix.", "cell": "Number 2 of 6. One cell's values scatter about the glass's.", "atoms_in_the_cell": {"Ge": 19, "Se": 76, "Sn": 5}, "structure": {"method": "A learned potential's quench, last relaxed in r²SCAN+rVV10 by our DFT code.", "cubic_cell_side_angstrom": 14.7, "positions_angstrom": {"Ge": [[13.82, 7.09, 4.9], [6.95, 7.2, 7.53], [8.52, 13.44, 10.44], [4.85, 7.56, 13.36], [1.1, 13.08, 11.37], [4.49, 5.99, 1.77], [3.97, 13.71, 2.44], [5.51, 8.22, 10.53], [7.42, 3.85, 6.62], [7.82, 3.23, 12.78], [13.5, 3.43, 10.26], [6.16, 13.26, 4.55], [11.45, 10.39, 14.08], [14.48, 3.92, 13.53], [9.21, 8.79, 1.77], [6.8, 8.32, 3.33], [2.82, 12.79, 13.96], [14.36, 11.51, 0.9], [12.51, 9.54, 3.57]], "Se": [[1.36, 14.09, 9.25], [1.36, 1.44, 3.68], [13.74, 0.03, 9.02], [2.04, 11.39, 1.02], [2.11, 1.31, 5.92], [2.07, 9.2, 5.02], [8.4, 12.83, 7.22], [10.72, 1.56, 5.72], [0.21, 4.46, 2.38], [13.72, 9.67, 14.25], [7.3, 3.75, 4.26], [9.17, 12.79, 12.73], [8.5, 13.3, 3.99], [5.53, 3.14, 13.45], [2.88, 8.37, 14.36], [7.13, 9.91, 1.56], [2.21, 4.4, 7.68], [13.18, 13.36, 14.62], [10.07, 0.34, 9.81], [6.28, 14.15, 10.67], [1.37, 10.33, 6.96], [8.58, 6.78, 2.81], [14.55, 5.56, 10.6], [1.6, 14.0, 2.74], [12.76, 5.36, 14.24], [10.52, 10.96, 11.94], [4.67, 11.71, 3.53], [12.83, 9.03, 5.88], [10.88, 7.82, 11.38], [6.0, 2.66, 1.04], [1.23, 14.44, 13.35], [11.23, 12.3, 0.81], [11.16, 3.78, 10.33], [12.82, 5.13, 5.77], [2.4, 6.33, 0.68], [1.43, 5.09, 12.27], [10.41, 8.29, 14.55], [4.01, 2.61, 10.61], [8.89, 5.2, 13.61], [5.18, 0.57, 3.75], [4.67, 6.18, 11.43], [14.02, 8.8, 9.62], [13.62, 11.08, 9.25], [13.29, 7.52, 2.6], [9.43, 4.85, 7.41], [3.51, 8.57, 9.27], [6.21, 6.48, 0.26], [6.96, 1.61, 7.16], [11.94, 7.81, 9.28], [2.19, 2.56, 9.14], [2.99, 11.7, 11.85], [13.94, 2.07, 12.13], [10.27, 10.27, 3.29], [4.73, 7.28, 3.76], [7.65, 7.86, 9.68], [3.41, 3.26, 5.97], [1.44, 6.98, 5.44], [8.63, 0.19, 2.27], [13.61, 12.11, 11.37], [3.25, 10.76, 8.26], [5.65, 5.2, 7.46], [6.03, 12.96, 6.9], [12.81, 1.23, 4.61], [5.65, 8.98, 6.67], [5.91, 9.5, 12.49], [4.2, 3.64, 2.14], [8.7, 1.25, 13.69], [0.56, 2.79, 0.77], [4.75, 13.79, 0.17], [10.79, 3.73, 2.15], [13.96, 11.39, 3.24], [13.75, 2.2, 8.2], [8.53, 11.46, 9.1], [7.78, 3.64, 10.48], [8.96, 6.9, 6.32], [7.39, 9.65, 5.23]], "Sn": [[6.26, 1.78, 9.62], [12.83, 3.62, 3.68], [9.33, 2.28, 3.68], [11.08, 5.39, 12.3], [10.91, 0.34, 12.39]]}}, "density": {"method": "The volume that VASP's r²SCAN+rVV10 gave after the learned potential's quench.", "known_error": "It was about 4% under the measured density in 32 chalcogenide glasses and films.", "g_per_cm3": 4.17}, "thermal_conductivity": {"method": "Calculated by the harmonic theory of Allen and Feldman, in r²SCAN+rVV10 without spin, by our plane-wave PAW DFT code. That relaxed the cell's atoms again at its volume, to 0.003 eV/Å, and found its force constants by perturbation theory, at 300 eV and Γ. They were interpolated to 4×4×4 wavevectors, with the long-ranged forces of the Born charges. A mode's diffusivity sums its couplings to the others by the heat flux, and we gave that sum's delta function a Gaussian's standard deviation of 0.38 meV, which is four spacings of the lower half of the modes. The modes have Bose–Einstein statistics, and the structure is frozen at every temperature. Anharmonicity, the long free paths of sound waves, any electrons' heat and a film's interfaces are left out.", "known_error": "It usually reads low, and it failed its check on changes. For about 35 chalcogenide glasses and films at room temperature, it gave a median of about 0.75 of the measured value, and 0.6 to 1.15 for eight in ten. Most bulk selenides read about 0.7, as did Ge₂Sb₂Te₅, the best-measured film, while one laboratory's films and two Te-rich glasses mostly read high. It followed the changes among bulk Ge–Ga–Se glasses, but among like tellurides it did worse than assuming none. Other temperatures are unchecked, and many such glasses soften or crystallise below 600 K.", "cautions": ["Some of these results are doubtful; see the notes after them."], "at_300_k_w_per_m_k": 0.123, "along_x_y_and_z_at_300_k_w_per_m_k": [0.124, 0.105, 0.139], "by_temperature_w_per_m_k": {"100 K": 0.111, "150 K": 0.118, "200 K": 0.12, "250 K": 0.122, "300 K": 0.123, "400 K": 0.124, "500 K": 0.124, "600 K": 0.124}, "notes_on_the_results": {"cautions": ["In this cell, some interpolated modes away from Γ are imaginary, and are left out."]}}, "dielectric_response": {"method": "Perturbation theory in r²SCAN+rVV10 by our DFT code, on one shifted k-point, with the ions' part from the harmonic modes at Γ. One soft mode can dominate that part in a cell.", "known_error": "These weren't checked against measurements, and defect levels in a quenched cell's gap can inflate them. In 99 chalcogenide cells the electronic constant was a median 6% above that of a method in VASP, and the static one 9%.", "electronic_dielectric_constant": 6.29, "static_dielectric_constant": 8.36, "mean_born_charges_e": {"Ge": 2.34, "Se": -0.76, "Sn": 2.61}}, "run_times": ["r²SCAN+rVV10 relaxation, perturbation theory with a field and Allen–Feldman sums in our DFT code (100 atoms): 1,082 s on 16 vCPUs (AMD EPYC)."]}